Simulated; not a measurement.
{"formula": "C7H5CdN3S2", "space_group": "P2_1/c", "property": "spin–orbit splittings at the band edges", "method": {"name": "r²SCAN with spin–orbit coupling", "program": "dft", "known_error": "In our tests on 11 semiconductors with no atom heavier than tellurium, r²SCAN's split-off energies were typically 5% under the measured ones (in Carrier and Wei, arXiv:cond-mat/0403409), while its gaps are usually too narrow, and its spin splittings have had only one test against measurement (Sakano et al., arXiv:1205.3005)."}, "notes": ["The bands, and so the gap, were made self-consistent with spin–orbit coupling, with no atom moved.", "The crystal has an inversion, which with time reversal keeps every level twofold, so no band's spins are split.", "Coordinates of k are in the reciprocal axes of the conventional cell.", "The remaining notes are on the crystal's structure and ground state.", "The gap in r²SCAN+rVV10 is typically 20 to 30% too narrow, by our tests."], "values": {"r²SCAN_gap_without_the_coupling_eV": 3.48, "r²SCAN_gap_with_the_coupling_eV": 3.47, "valence_top_at": "near k = (0.5, 0.33, 0)", "conduction_bottom_at": "near k = (0.42, 0, 0.08)", "valence_spin_splitting_meV": 0, "valence_spin_splitting_coefficient_α_eV_Å": 0, "conduction_spin_splitting_meV": 0, "conduction_spin_splitting_coefficient_α_eV_Å": 0}, "structure": {"cell": {"a": 5.938, "b": 12.078, "c": 13.427, "beta": 102.74}, "sites": [["Cd", "4e", 0.1279, 0.1579, 0.0233], ["C", "4e", 0.0401, 0.0248, 0.6661], ["C", "4e", 0.1666, 0.6483, 0.1126], ["C", "4e", 0.1837, 0.0046, 0.382], ["C", "4e", 0.2184, 0.5486, 0.1637], ["C", "4e", 0.2205, 0.1061, 0.4306], ["C", "4e", 0.3202, 0.7177, 0.3644], ["C", "4e", 0.4438, 0.5818, 0.5932], ["N", "4e", 0.0485, 0.1767, 0.4338], ["N", "4e", 0.1486, 0.6934, 0.3883], ["N", "4e", 0.3806, 0.1098, 0.9243], ["H", "4e", 0.0737, 0.1032, 0.7057], ["H", "4e", 0.3008, 0.7083, 0.1093], ["H", "4e", 0.3276, 0.5501, 0.8807], ["H", "4e", 0.3949, 0.5302, 0.2018], ["H", "4e", 0.3922, 0.1326, 0.4693], ["S", "4e", 0.2014, 0.5446, 0.6233], ["S", "4e", 0.4451, 0.2465, 0.6719]], "relaxed_in": "r²SCAN+rVV10", "starting_structure": "a measured one from the Crystallography Open Database"}, "ground_state": {"method": "r²SCAN+rVV10", "program": "dft", "energy_above_hull_meV_per_atom": 251, "magnetic_order": "none"}, "notes_on_the_results": {"notes": ["Without the coupling, neither edge is a threefold level that lies clear of the other bands, so no split-off energy is given."]}, "run_times": {"this_property": ["r²SCAN single point, 2 runs (72 atoms): 14 s (12 k-points) and 24 s (48 k-points) on 16 vCPUs (AMD EPYC).", "r²SCAN single point with band energies, 2 runs (72 atoms, 12 k-points): 34 s (bands at 45 k-points) and 48 s (bands at 64 k-points) on 16 vCPUs (AMD EPYC).", "r²SCAN+SOC single point with band energies (72 atoms, 12 k-points, with a search for the band edges over many further k-points): 54 s on 16 vCPUs (AMD EPYC).", "Together these used 46 vCPU-minutes."]}}